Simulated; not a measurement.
{"formula": "Na2NiV2O4F6·2H2O", "space_group": "P2_1/c", "property": "orbital make-up of the electronic states", "method": {"name": "r²SCAN+U (U = 2.4 eV on Ni and 1 eV on V), with Löwdin's projections of the states", "program": "our DFT code", "known_error": "In our tests on eleven compounds of Cr to Ni, VASP's U, which acts on other orbitals than our DFT code's, gave the d states 1 to 9 points more of the valence edge, in one made the lowest empty state another band's, and moved the d states' centre up by up to 0.4 eV and the anion's p down by up to 0.6 in the five where those were compared, while another choice of orbitals often changes a share by 10 to 60% of itself."}, "notes": ["Our DFT code projects the states on free atoms' orbitals, made orthogonal by Löwdin's method, and our own script averages over energy, so counts and shares are approximate.", "A shell's centre is the mean energy of the middle 80% of its filled states, over all its element's atoms, and its marks are the means around their 10% and 90% points. Its count includes its share of the bonds, so a formally empty shell has one too.", "What a shell has below the lowest energy that is counted, as in the 2s bands of N, O and F, is left out, so its count can be short.", "Energies are from the valence-band top, and states are counted down to −12 eV. A shell may have gaps between its marks, so its centre is a mean and needn't be a level. Weight in a distant band can pull a mark far out, and the centre too.", "The U lowers the filled states of the shell that it acts on and raises the empty ones, so these figures depend on its size.", "The shares of the highest filled and the lowest empty state are means over any states that are degenerate with them. Those within 0.3 eV can differ, since a flatter band nearby can outweigh that state.", "The rest of the states lies in shells that aren't named, such as most elements' outer s, or in no orbital, as between the atoms. Most metals' empty p shells aren't projected on, so their neighbours' counts and shares take in part of that weight.", "The remaining notes are on the crystal's structure and ground state.", "In our tests on oxides of divalent Mn or Ni, the gap in r²SCAN with a U was mostly too narrow, by up to 1.8 eV.", "r²SCAN+U can choose the wrong magnetic order, or give one to a crystal that really has none."], "caution": "The crystal's structure or ground state is in some doubt; see the notes after the results.", "structure": {"cell": {"a": 8.148, "b": 5.217, "c": 10.263, "beta": 89.33}, "sites": [["Na", "4e", 0.4525, 0.0414, 0.8366], ["Ni", "2a", 0, 0, 0], ["V", "4e", 0.2875, 0.5314, 0.9905], ["O", "4e", 0.0447, 0.56, 0.6968], ["O", "4e", 0.1384, 0.1718, 0.5098], ["O", "4e", 0.2035, 0.6917, 0.449], ["H", "4e", -0.0072, 0.5944, 0.2579], ["H", "4e", 0.1616, 0.5687, 0.7153], ["F", "4e", 0.3216, 0.6238, 0.163], ["F", "4e", 0.3423, 0.0652, 0.3172], ["F", "4e", 0.4722, 0.2242, 0.5297]], "relaxed_in": "r²SCAN+U (U = 2.4 eV on Ni and 1 eV on V)", "starting_structure": "a calculated one from the Materials Project"}, "values": {"filled_shells": {"Ni 3d": {"electrons_per_atom": 8.1, "centre_eV": -2.19, "lower_mark_eV": -4.9, "upper_mark_eV": -0.6}, "V 3d": {"electrons_per_atom": 2.8, "centre_eV": -3.61, "lower_mark_eV": -5.1, "upper_mark_eV": -1.2}, "O 2p": {"electrons_per_atom": 4.8, "centre_eV": -2.93, "lower_mark_eV": -6.4, "upper_mark_eV": -0.8}, "H 1s": {"electrons_per_atom": 0.3, "centre_eV": -7.22, "lower_mark_eV": -7.9, "upper_mark_eV": -4.5}, "F 2p": {"electrons_per_atom": 5.6, "centre_eV": -3.46, "lower_mark_eV": -4.9, "upper_mark_eV": -2.0}}, "shares_within_0.3_eV_of_the_valence_band_top_percent": {"O 2p": 63, "Ni 3d": 28, "V 3d": 4, "F 2p": 3, "the rest": 2}, "shares_within_0.3_eV_of_the_conduction_band_bottom_percent": {"V 3d": 73, "O 2p": 15, "F 2p": 7, "Ni 3d": 2, "H 1s": 1, "the rest": 3}, "shares_of_the_highest_filled_state_percent": {"O 2p": 67, "Ni 3d": 24, "F 2p": 4, "V 3d": 3, "the rest": 2}, "shares_of_the_lowest_empty_state_percent": {"V 3d": 76, "O 2p": 13, "F 2p": 6, "H 1s": 3, "the rest": 3}, "other_spins_edge_below_the_valence_band_top_eV": 0.13, "other_spins_edge_above_the_conduction_band_bottom_eV": 0.05, "top_and_bottom_have_opposite_spins": false}, "ground_state": {"method": "r²SCAN+U", "program": "our DFT code", "energy_above_hull_meV_per_atom": 0, "magnetic_order": "ferromagnetic", "kind_of_order_is_decided_in_this_method": false}, "notes_on_the_results": {"notes": ["The remaining notes are on the crystal's structure and ground state.", "The magnetic order is undecided, since the lowest states are too close to rank with confidence."]}, "run_times": {"this_property": ["Our DFT code, r²SCAN+U single point with density of states (42 atoms, 45 k-points, 462-point k-mesh for the density of states, spin-polarised): 2.7 min on 16 vCPUs (AMD EPYC)."]}}